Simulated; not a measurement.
{"formula": "PtTe", "space_group": "R-3m", "property": "sound speeds, the Debye temperature, and rough estimates of the thermal conductivity", "method": {"name": "Christoffel's equation for sound, starting from the crystal as relaxed in BEEF-vdW", "program": "VASP 6.6.1", "run_in": "BEEF-vdW", "by_quantity": ["Debye temperature, longitudinal speed of sound, transverse speed of sound: BEEF-vdW, from the elastic constants"], "in_general": "The elastic constants, from strained cells in the ground state's own method, give the speeds and the Debye temperature. Cahill's model gives the conductivity of a glass, and Slack's formula a rough one for the crystal, with no scattering calculated and the anharmonicity guessed from Poisson's ratio. In our test on 51 measured crystals, with r²SCAN's elastic constants, Slack's was typically off by a factor of 2.6, either way. The ground state's own program gives the stresses. Our own scripts fit the elastic constants to them, and apply the published formulas."}, "caution": "Some of these results are doubtful; see the notes after them.", "structure": {"cell": {"a": 4.044, "c": 20.872}, "sites": [["Pt", "6c", 0, 0, 0.1306], ["Te", "6c", 0, 0, 0.4047]], "relaxed_in": "BEEF-vdW", "starting_structure": "a measured one from the Crystallography Open Database"}, "values": {"longitudinal_sound_speed_of_a_polycrystal_in_km/s": 2.67, "shear_sound_speed_of_a_polycrystal_in_km/s": 1.38, "Debye_mean_of_the_sound_speeds_in_km/s": 1.5, "highest_sound_speed_in_any_direction_in_km/s": 3.26, "lowest_sound_speed_in_any_direction_in_km/s": 1.08, "acoustic_impedance_of_a_polycrystal_in_MRayl": 29.0, "Debye_temperature_from_the_elastic_constants_in_K": 153, "least_lattice_thermal_conductivity_at_300_K_by_Cahill's_model_in_W/(m_K)": 0.35, "lattice_thermal_conductivity_at_300_K_by_Slack's_formula_in_W/(m_K)": null}, "notes_on_the_results": {"notes": ["Sound, from the elastic constants by VASP's BEEF-vdW: in a polycrystal 2.67 km/s lengthwise and 1.38 in shear, from a bulk modulus of 49.8 GPa, a shear modulus of 20.7 GPa and a density of 10.87 g/cm³. Its acoustic impedance is 29.0 MRayl.", "The three waves' speeds in km/s are 3.20, 1.76 and 1.08 along a; 2.09, 1.31 and 1.31 along c. Over all directions they range from 1.08 to 3.26.", "Debye temperature: 153 K, from a mean speed of 1.50 km/s, which is over the single crystal's directions and weights the slowest waves most.", "Cahill's model gives 0.35 W/(m K) at 300 K for the conductivity that its lattice would have as a glass, which is roughly the least that it could have.", "In BEEF-vdW it is a metal, whose electrons carry and scatter heat, so Slack's estimate is left out.", "A strain moves atoms by up to 0.06 Å, so a constant may depend on the strain's size."]}, "run_times": {"this_calculation": ["The learned potential PET-OMat, finite-difference Hessian to precondition DFT's relaxation, 5 runs (4 atoms): 8 to 11 s each on 4 vCPUs (AMD EPYC), summing to 44 s.", "VASP, BEEF-vdW relaxation in a fixed cell for the elastic constants, 5 runs (4 atoms, 18×18×18 k-mesh): from 8.1 min (2 steps) to 42 min (3 steps) on 16 vCPUs, summing to 2.2 h.", "VASP, BEEF-vdW single point for the elastic constants (4 atoms, 18×18×18 k-mesh): 3.9 min on 16 vCPUs (AMD EPYC).", "Together these used 37 vCPU-hours."]}}